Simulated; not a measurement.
{"material": "amorphous Ge₀.₆Al₀.₄O₁.₈ on Si", "family": "amorphous insulators on silicon, germanium and other cubic channels", "design": {"channel": "Si", "host": "Ge", "guest": "Al", "share": 0.4, "nitrogen": 0}, "what": "one cell of amorphous Ge₀.₆Al₀.₄O₁.₈", "formula": "Al16Ge24O72", "method": "Quenched from the melt with the learned potential PET-MAD, which also gave the vibrations, and relaxed with its cell in r²SCAN (our DFT code). The gap with vibrations is from one snapshot, so its difference from the gap at rest is noisy. A gap is at Γ. It passes over one filled level for every 20 anions, and up to as many empty ones that are spread over fewer than ten atoms. The optical permittivity is from r²SCAN in VASP.", "check_against_measurements": {"summary": "This method failed its check, against internal photoemission from one group on 12 channels and photoemission from seven groups on silicon. Between channels, a change in the insulator's conduction edge over the channel's valence edge was 0.68 eV off (root mean square), where 0.5 was allowed and predicting no change gives 0.70. A change of insulator was 0.69 eV off for electrons, against 0.64, and 0.87 for holes, against 0.92. Without silica, both were about twice as far off as predicting no change. Against internal photoemission, the conduction edges of insulators other than silica lay 0.5 eV too low on silicon, on average, and 0.5 eV too high on germanium. Barriers for holes were 0.7 eV too high on average, and Al₂O₃'s and HfO₂'s on silicon 0.9 to 2.3 eV too high. Nine of the alloy channels weren't compared, SiGe among them. The channel's gap, which the barrier for electrons subtracts, is unchecked, as are the density, the permittivity and the bonds.", "properties": {}}, "caveats": ["By our own rule, a cell is partly crystallised if its cations' strongest Bragg peak is over half a perfect crystal's. Glassy ones have 0.15 to 0.4 of it, and some lie between.", "The hybrid's gaps of these glasses can miss those of real films by about 2 eV either way. Silica's is 9.9 eV against a measured 8.9 (Afanas'ev and Stesmans, 2000)."], "quench_ps": 15.0, "partly_crystallised": false, "density_g_cm3": 3.237, "optical_permittivity_zz": 2.514, "gap_ev": {"r2scan": 3.689, "hse06": 4.869, "dielectric_dependent_pbe0": 7.18, "dielectric_dependent_pbe0_with_vibrations": 6.776}, "cations": {"Al": {"anions_around": 4.125, "median_bond_angstrom": 1.766}, "Ge": {"anions_around": 4.083, "median_bond_angstrom": 1.751}}, "largest_force_left_ev_angstrom": 0.035, "structure_from_learned_potential": {"lattice_angstrom": [[11.958, 0.0, 0.0], [0.0, 11.958, 0.0], [0.0, 0.0, 11.958]], "sites_fractional": [["O", 0.7884, 0.3202, 0.9028], ["O", 0.0655, 0.7241, 0.2415], ["O", 0.8638, 0.2733, 0.4062], ["Ge", 0.9567, 0.3334, 0.9377], ["Al", 0.0352, 0.8598, 0.2133], ["O", 0.2434, 0.3674, 0.714], ["O", 0.3704, 0.9678, 0.0956], ["Ge", 0.1864, 0.4801, 0.2366], ["Al", 0.9623, 0.6946, 0.0224], ["O", 0.0944, 0.2309, 0.5786], ["Al", 0.0307, 0.1058, 0.8372], ["O", 0.2663, 0.5719, 0.1585], ["O", 0.7787, 0.3083, 0.1533], ["Al", 0.711, 0.2672, 0.0261], ["Al", 0.5947, 0.8004, 0.8863], ["Al", 0.7176, 0.1928, 0.2258], ["Ge", 0.2438, 0.6384, 0.6044], ["O", 0.2658, 0.5176, 0.532], ["Ge", 0.6393, 0.1396, 0.6714], ["O", 0.3673, 0.6813, 0.6835], ["O", 0.4679, 0.5114, 0.0482], ["O", 0.3115, 0.1533, 0.6224], ["Ge", 0.389, 0.6304, 0.1038], ["Ge", 0.3461, 0.8007, 0.7625], ["O", 0.3628, 0.7435, 0.0235], ["O", 0.7683, 0.086, 0.3257], ["O", 0.9681, 0.0985, 0.704], ["Al", 0.8346, 0.418, 0.4097], ["O", 0.1088, 0.9747, 0.5926], ["O", 0.3282, 0.9224, 0.6697], ["O", 0.4524, 0.8467, 0.8511], ["O", 0.8662, 0.4851, 0.2819], ["O", 0.545, 0.4486, 0.2551], ["O", 0.5843, 0.3323, 0.0189], ["O", 0.6846, 0.1303, 0.0921], ["Ge", 0.7989, 0.1572, 0.4559], ["Ge", 0.9224, 0.9096, 0.9585], ["O", 0.7669, 0.4207, 0.6775], ["O", 0.0266, 0.9691, 0.884], ["O", 0.2235, 0.7836, 0.8394], ["O", 0.7147, 0.5142, 0.0688], ["Al", 0.2256, 0.9015, 0.5502], ["O", 0.2555, 0.1363, 0.2546], ["O", 0.8997, 0.495, 0.5155], ["O", 0.1962, 0.109, 0.0238], ["O", 0.2567, 0.5369, 0.885], ["Ge", 0.6074, 0.5378, 0.9776], ["Ge", 0.1788, 0.0398, 0.347], ["O", 0.404, 0.2811, 0.1608], ["O", 0.4805, 0.6789, 0.2062], ["Ge", 0.1656, 0.6468, 0.8439], ["O", 0.7386, 0.0535, 0.7265], ["O", 0.4506, 0.5789, 0.4168], ["O", 0.5799, 0.9032, 0.997], ["O", 0.4587, 0.3495, 0.4603], ["Al", 0.4307, 0.874, 0.0102], ["Al", 0.4995, 0.3815, 0.1227], ["O", 0.1661, 0.3504, 0.1652], ["Al", 0.2675, 0.1658, 0.9149], ["O", 0.8951, 0.6949, 0.3765], ["O", 0.6893, 0.4262, 0.4344], ["Ge", 0.0384, 0.0948, 0.556], ["O", 0.864, 0.6221, 0.7388], ["O", 0.5861, 0.678, 0.9589], ["O", 0.708, 0.9137, 0.1893], ["O", 0.2714, 0.9687, 0.4282], ["O", 0.8855, 0.0583, 0.5261], ["O", 0.9655, 0.1911, 0.935], ["O", 0.7347, 0.6584, 0.5593], ["O", 0.2833, 0.4016, 0.3295], ["Ge", 0.8175, 0.5482, 0.6198], ["Ge", 0.2017, 0.2353, 0.6748], ["Ge", 0.9658, 0.6172, 0.2721], ["Ge", 0.6954, 0.3727, 0.7934], ["O", 0.9067, 0.6144, 0.1305], ["O", 0.0747, 0.5204, 0.3134], ["Al", 0.8334, 0.4613, 0.1376], ["Ge", 0.824, 0.7599, 0.7665], ["O", 0.8018, 0.981, 0.9751], ["Al", 0.6864, 0.9822, 0.0638], ["O", 0.6135, 0.2574, 0.7548], ["Al", 0.2497, 0.0316, 0.128], ["O", 0.9323, 0.9307, 0.284], ["O", 0.9864, 0.8379, 0.0726], ["O", 0.0598, 0.3893, 0.8493], ["Al", 0.8602, 0.0028, 0.6714], ["Ge", 0.5781, 0.3544, 0.3801], ["O", 0.6788, 0.1806, 0.5343], ["Ge", 0.5407, 0.5948, 0.3077], ["O", 0.1362, 0.6142, 0.7039], ["O", 0.2126, 0.76, 0.5334], ["O", 0.0639, 0.6385, 0.9423], ["O", 0.6709, 0.6527, 0.3252], ["O", 0.3736, 0.0867, 0.8494], ["O", 0.8883, 0.8633, 0.6903], ["O", 0.0646, 0.1042, 0.4043], ["Ge", 0.2095, 0.4023, 0.855], ["O", 0.6059, 0.2348, 0.3058], ["O", 0.7422, 0.8594, 0.4209], ["O", 0.1506, 0.9592, 0.2204], ["Ge", 0.7597, 0.7116, 0.425], ["Ge", 0.7912, 0.933, 0.3033], ["Al", 0.3671, 0.463, 0.4466], ["O", 0.2838, 0.309, 0.935], ["O", 0.9441, 0.4173, 0.0499], ["O", 0.6157, 0.484, 0.8414], ["Ge", 0.386, 0.0614, 0.7087], ["O", 0.6856, 0.7955, 0.7779], ["O", 0.8794, 0.7695, 0.9109], ["O", 0.1641, 0.1617, 0.8012], ["O", 0.5205, 0.0565, 0.6579], ["Ge", 0.2796, 0.2811, 0.2272]]}, "structure_after_r2scan": {"lattice_angstrom": [[12.1, -0.312, 0.063], [-0.312, 11.805, -0.13], [0.063, -0.13, 11.957]], "sites_fractional": [["O", 0.7899, 0.316, 0.9071], ["O", 0.0652, 0.731, 0.2403], ["O", 0.8328, 0.2636, 0.3716], ["Ge", 0.9579, 0.3361, 0.9394], ["Al", 0.0307, 0.8649, 0.2125], ["O", 0.2514, 0.3763, 0.7195], ["O", 0.3673, 0.9673, 0.0944], ["Ge", 0.1849, 0.4801, 0.2344], ["Al", 0.957, 0.6967, 0.02], ["O", 0.1011, 0.235, 0.585], ["Al", 0.032, 0.1094, 0.8386], ["O", 0.2688, 0.5678, 0.1518], ["O", 0.7762, 0.3184, 0.1543], ["Al", 0.7112, 0.2605, 0.0324], ["Al", 0.5952, 0.8065, 0.884], ["Al", 0.7312, 0.2009, 0.2401], ["Ge", 0.2419, 0.6375, 0.6049], ["O", 0.2659, 0.5181, 0.5274], ["Ge", 0.6388, 0.1354, 0.6744], ["O", 0.3659, 0.6865, 0.6806], ["O", 0.4735, 0.5063, 0.0422], ["O", 0.3152, 0.1604, 0.6252], ["Ge", 0.3946, 0.6251, 0.0992], ["Ge", 0.3466, 0.8069, 0.7614], ["O", 0.3723, 0.7393, 0.0219], ["O", 0.7551, 0.0702, 0.3306], ["O", 0.9682, 0.101, 0.7069], ["Al", 0.8244, 0.4147, 0.4], ["O", 0.1058, 0.977, 0.5941], ["O", 0.322, 0.9281, 0.673], ["O", 0.4557, 0.8511, 0.8493], ["O", 0.867, 0.4871, 0.2797], ["O", 0.5435, 0.4424, 0.2485], ["O", 0.5851, 0.3143, 0.0166], ["O", 0.7007, 0.1261, 0.1048], ["Ge", 0.7925, 0.1483, 0.455], ["Ge", 0.9216, 0.911, 0.9582], ["O", 0.7671, 0.4106, 0.6826], ["O", 0.0281, 0.9722, 0.8853], ["O", 0.2271, 0.79, 0.8432], ["O", 0.7134, 0.5171, 0.0674], ["Al", 0.22, 0.9033, 0.5537], ["O", 0.261, 0.1386, 0.2619], ["O", 0.894, 0.4783, 0.5136], ["O", 0.2038, 0.1169, 0.0333], ["O", 0.256, 0.5491, 0.8934], ["Ge", 0.6118, 0.5462, 0.977], ["Ge", 0.1794, 0.042, 0.3514], ["O", 0.3948, 0.2806, 0.1493], ["O", 0.4868, 0.6737, 0.2027], ["Ge", 0.1649, 0.6509, 0.8474], ["O", 0.7341, 0.0482, 0.7239], ["O", 0.4573, 0.5793, 0.4143], ["O", 0.5804, 0.9096, 0.9975], ["O", 0.45, 0.3468, 0.451], ["Al", 0.4328, 0.8767, 0.0101], ["Al", 0.5011, 0.3744, 0.1133], ["O", 0.1596, 0.3451, 0.1657], ["Al", 0.2696, 0.1742, 0.9204], ["O", 0.9, 0.6916, 0.3835], ["O", 0.6829, 0.4244, 0.4297], ["Ge", 0.0401, 0.097, 0.5591], ["O", 0.8629, 0.6207, 0.7333], ["O", 0.5922, 0.6859, 0.961], ["O", 0.7168, 0.8952, 0.1819], ["O", 0.2664, 0.9697, 0.4308], ["O", 0.8849, 0.0655, 0.528], ["O", 0.9674, 0.1925, 0.939], ["O", 0.7352, 0.6449, 0.5568], ["O", 0.2819, 0.4057, 0.3236], ["Ge", 0.8149, 0.5376, 0.6173], ["Ge", 0.2082, 0.2406, 0.6793], ["Ge", 0.9675, 0.6193, 0.2725], ["Ge", 0.6972, 0.3678, 0.8027], ["O", 0.9029, 0.6198, 0.132], ["O", 0.0751, 0.5246, 0.3086], ["Al", 0.8312, 0.4683, 0.1347], ["Ge", 0.8216, 0.7576, 0.7641], ["O", 0.8017, 0.9777, 0.9699], ["Al", 0.6937, 0.9789, 0.0681], ["O", 0.6118, 0.2495, 0.7638], ["Al", 0.2534, 0.0343, 0.1317], ["O", 0.93, 0.9324, 0.2865], ["O", 0.9816, 0.8424, 0.0724], ["O", 0.0643, 0.3908, 0.8512], ["Al", 0.857, 0.0047, 0.6725], ["Ge", 0.5706, 0.349, 0.3732], ["O", 0.6825, 0.1819, 0.5403], ["Ge", 0.5446, 0.5908, 0.3021], ["O", 0.1384, 0.6087, 0.7081], ["O", 0.2073, 0.7589, 0.539], ["O", 0.0594, 0.6444, 0.9413], ["O", 0.6784, 0.6451, 0.3179], ["O", 0.3732, 0.0979, 0.8513], ["O", 0.8862, 0.8655, 0.6897], ["O", 0.0676, 0.1064, 0.4083], ["Ge", 0.2123, 0.4097, 0.8599], ["O", 0.6037, 0.2279, 0.3017], ["O", 0.7432, 0.8503, 0.4221], ["O", 0.1496, 0.9626, 0.2221], ["Ge", 0.7631, 0.7023, 0.4248], ["Ge", 0.7891, 0.9229, 0.3018], ["Al", 0.3669, 0.4639, 0.4429], ["O", 0.2847, 0.3208, 0.9396], ["O", 0.9436, 0.427, 0.0479], ["O", 0.6217, 0.4825, 0.8443], ["Ge", 0.3847, 0.0696, 0.7107], ["O", 0.6855, 0.7911, 0.7757], ["O", 0.8777, 0.7673, 0.908], ["O", 0.1674, 0.1658, 0.8054], ["O", 0.5158, 0.0548, 0.6562], ["Ge", 0.2749, 0.2828, 0.2215]]}, "run_times": ["r²SCAN and HSE06 on the channel's crystal in our DFT code (8 atoms): 26 s on 16 vCPUs (Intel Xeon).", "melt, quench and vibrations of the glass with PET-MAD, 6 runs (112 atoms): 2,410 to 2,509 s each on 4 vCPUs (AMD EPYC).", "r²SCAN relaxation of the glass in our DFT code, 6 runs (112 atoms): 117 to 485 s each on 16 vCPUs (AMD EPYC, Intel Xeon).", "levels of the glass in our DFT code, once with HSE06 and twice with dielectric-dependent PBE0, 6 runs (112 atoms): 287 to 1,444 s each on 16 vCPUs (AMD EPYC, Intel Xeon).", "melt and quench of the insulator on the channel with PET-MAD, 10 runs (230 atoms): 515 to 1,377 s each on 16 vCPUs (AMD EPYC, Intel Xeon).", "r²SCAN relaxation of the stack in our DFT code, 10 runs (230 atoms): 91 to 261 s each on 16 vCPUs (AMD EPYC, Intel Xeon)."]}